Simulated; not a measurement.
{"formula": "SnTa2O6", "space_group": "C2/m", "property": "Bader charges", "method": {"name": "r²SCAN, with Bader's analysis of the density", "program": "our DFT code", "known_error": "In our tests on over 100 crystals, our DFT code's and VASP's mean charges of an element differed by 0.01 e in the median, and by about 0.3 e at most, in perchlorates, where our DFT code's match a calculation with all the electrons."}, "notes": ["Sites are numbered by element in the order of the structure's list, and are given only where an element's atoms differ by 0.05 e or more.", "A Bader charge is not an oxidation state: in a salt it's usually smaller, and in an alloy it also counts how the atoms share the space.", "Our own script averages the atoms' charges, and gives any maximum of the density on a bond between two like atoms of a non-metal or metalloid to those atoms.", "The values leave out spin–orbit coupling.", "The remaining notes are on the crystal's structure and ground state.", "The gap in r²SCAN is typically 20 to 30% too narrow, by our tests."], "values": {"mean_charges_e": {"Sn": 1.6, "Ta": 2.95, "O": -1.25}, "charges_of_unlike_sites_e": {"O1": -1.24, "O2": -1.31, "O3": -1.2}, "mean_basin_volumes_Å3": {"Sn": 19.8, "Ta": 9.7, "O": 15.2}}, "structure": {"cell": {"a": 9.992, "b": 3.847, "c": 7.475, "beta": 114.89}, "sites": [["Sn", "2a", 0, 0, 0], ["Ta", "4i", 0.1765, 0, 0.6187], ["O", "4i", 0.0126, 0, 0.6768], ["O", "4i", 0.3002, 0, 0.4361], ["O", "4i", 0.3273, 0, 0.8654]], "relaxed_in": "r²SCAN", "starting_structure": "a calculated one from the Open Quantum Materials Database"}, "ground_state": {"method": "r²SCAN", "program": "our DFT code", "energy_above_hull_meV_per_atom": 108, "magnetic_order": "none"}, "notes_on_the_results": {"notes": ["The remaining notes are on the crystal's structure and ground state.", "The crystal lies 108 meV per atom above another structure of this formula, one from the Materials Project in space group C2/c."]}, "run_times": {"this_property": ["Our DFT code, r²SCAN single point with Bader charges (9 atoms, 288 k-points): 20 s on 4 vCPUs (AMD EPYC)."]}}